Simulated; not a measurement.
{"formula": "Ba2CrO5", "space_group": "C2/m", "property": "infrared spectrum", "method": {"name": "r²SCAN, from the harmonic vibrations at Γ and the Born charges", "program": "dft", "known_error": "In our tests of r²SCAN on 200 measured infrared and Raman lines of 41 crystals, half of the frequencies were within 1.6% and nine in ten within 7%, soft ones worst, but no intensity was compared with a measurement."}, "notes": ["By symmetry, the optical modes are 14Ag + 10Bg, seen in Raman spectra alone; and 8Au + 13Bu, seen in infrared spectra alone.", "Only a few kinds of bond are examined in naming a mode's motion, so it may also stretch others.", "The lines are at their harmonic, transverse frequencies. Stability away from Γ wasn't calculated. Intensities are areas, averaged over directions and for a mole of the formula as it's written. A relative one has the largest as 100, and is null where symmetry forbids the line. Brackets give the direction of the field that is absorbed. Only the main shares of the kinetic energy are given.", "The remaining notes are on the crystal's structure and ground state.", "The gap in r²SCAN is typically 20 to 30% too narrow, by our tests."], "caution": "Some of these results are doubtful; see the notes after them.", "structure": {"cell": {"a": 14.453, "b": 5.946, "c": 7.532, "beta": 116.21}, "sites": [["Ba", "4i", 0.0142, 0, 0.2659], ["Ba", "4i", 0.3477, 0, 0.8836], ["Cr", "4i", 0.3315, 0, 0.3524], ["O", "4g", 0, 0.2473, 0], ["O", "4i", 0.2156, 0, 0.3413], ["O", "4i", 0.4156, 0, 0.5848], ["O", "8j", 0.1552, 0.2732, 0.7614]], "relaxed_in": "r²SCAN", "starting_structure": "a calculated one from the Open Quantum Materials Database"}, "values": {"infrared_active_lines": 21, "strongest_line_cm-1": 876, "its_intensity_km_per_mol": 808, "total_intensity_km_per_mol": 4573, "highest_polar_longitudinal_frequency_cm-1": 976, "lines": [{"frequency_cm-1": 49, "symmetry": "Bg", "relative_intensity": null, "raman_active": true, "kinetic_energy": "Ba 47%, O 38%, Cr 15%"}, {"frequency_cm-1": 52, "symmetry": "Ag", "relative_intensity": null, "raman_active": true, "kinetic_energy": "Ba 89%"}, {"frequency_cm-1": 59, "symmetry": "Au (∥ b)", "relative_intensity": 8, "raman_active": false, "kinetic_energy": "O 70%"}, {"frequency_cm-1": 62, "symmetry": "Bg", "relative_intensity": null, "raman_active": true, "kinetic_energy": "Ba 66%, O 31%"}, {"frequency_cm-1": 74, "symmetry": "Au (∥ b)", "relative_intensity": 5, "raman_active": false, "kinetic_energy": "O 76%, Ba 16%", "motion": "turns CrO₄ groups"}, {"frequency_cm-1": 74, "symmetry": "Bu (⊥ b)", "relative_intensity": 9, "raman_active": false, "kinetic_energy": "O 56%, Ba 28%, Cr 16%"}, {"frequency_cm-1": 79, "symmetry": "Bu (⊥ b)", "relative_intensity": 0, "raman_active": false, "kinetic_energy": "Ba 81%"}, {"frequency_cm-1": 79, "symmetry": "Ag", "relative_intensity": null, "raman_active": true, "kinetic_energy": "Ba 60%, O 22%, Cr 18%"}, {"frequency_cm-1": 84, "symmetry": "Ag", "relative_intensity": null, "raman_active": true, "kinetic_energy": "O 56%, Cr 24%, Ba 20%", "motion": "shifts CrO₄ groups"}, {"frequency_cm-1": 93, "symmetry": "Bg", "relative_intensity": null, "raman_active": true, "kinetic_energy": "O 80%, Ba 16%", "motion": "turns CrO₄ groups"}, {"frequency_cm-1": 97, "symmetry": "Bg", "relative_intensity": null, "raman_active": true, "kinetic_energy": "Ba 47%, O 33%, Cr 21%"}, {"frequency_cm-1": 102, "symmetry": "Bu (⊥ b)", "relative_intensity": 0, "raman_active": false, "kinetic_energy": "Ba 86%"}, {"frequency_cm-1": 110, "symmetry": "Au (∥ b)", "relative_intensity": 3, "raman_active": false, "kinetic_energy": "O 73%, Ba 22%", "motion": "turns CrO₄ groups"}, {"frequency_cm-1": 124, "symmetry": "Bg", "relative_intensity": null, "raman_active": true, "kinetic_energy": "O 80%, Ba 19%", "motion": "turns CrO₄ groups"}, {"frequency_cm-1": 125, "symmetry": "Bu (⊥ b)", "relative_intensity": 7, "raman_active": false, "kinetic_energy": "O 74%, Ba 19%", "motion": "turns CrO₄ groups"}, {"frequency_cm-1": 127, "symmetry": "Ag", "relative_intensity": null, "raman_active": true, "kinetic_energy": "Ba 95%"}, {"frequency_cm-1": 138, "symmetry": "Au (∥ b)", "relative_intensity": 0, "raman_active": false, "kinetic_energy": "Ba 75%, O 25%"}, {"frequency_cm-1": 139, "symmetry": "Bu (⊥ b)", "relative_intensity": 16, "raman_active": false, "kinetic_energy": "Ba 39%, O 35%, Cr 27%", "motion": "shifts CrO₄ groups"}, {"frequency_cm-1": 140, "symmetry": "Ag", "relative_intensity": null, "raman_active": true, "kinetic_energy": "O 59%, Cr 23%, Ba 18%"}, {"frequency_cm-1": 142, "symmetry": "Ag", "relative_intensity": null, "raman_active": true, "kinetic_energy": "O 59%, Cr 24%, Ba 18%"}, {"frequency_cm-1": 178, "symmetry": "Ag", "relative_intensity": null, "raman_active": true, "kinetic_energy": "Ba 97%"}, {"frequency_cm-1": 249, "symmetry": "Bg", "relative_intensity": null, "raman_active": true, "kinetic_energy": "O 97%"}, {"frequency_cm-1": 294, "symmetry": "Au (∥ b)", "relative_intensity": 77, "raman_active": false, "kinetic_energy": "O 95%"}, {"frequency_cm-1": 296, "symmetry": "Bg", "relative_intensity": null, "raman_active": true, "kinetic_energy": "O 97%"}, {"frequency_cm-1": 325, "symmetry": "Bu (⊥ b)", "relative_intensity": 35, "raman_active": false, "kinetic_energy": "O 97%"}, {"frequency_cm-1": 351, "symmetry": "Bg", "relative_intensity": null, "raman_active": true, "kinetic_energy": "O 100%", "motion": "bends CrO₄ groups"}, {"frequency_cm-1": 352, "symmetry": "Au (∥ b)", "relative_intensity": 0, "raman_active": false, "kinetic_energy": "O 100%", "motion": "bends CrO₄ groups"}, {"frequency_cm-1": 358, "symmetry": "Ag", "relative_intensity": null, "raman_active": true, "kinetic_energy": "O 99%", "motion": "bends CrO₄ groups"}, {"frequency_cm-1": 370, "symmetry": "Bu (⊥ b)", "relative_intensity": 44, "raman_active": false, "kinetic_energy": "O 88%"}, {"frequency_cm-1": 388, "symmetry": "Au (∥ b)", "relative_intensity": 0, "raman_active": false, "kinetic_energy": "O 77%, Cr 23%", "motion": "bends CrO₄ groups"}, {"frequency_cm-1": 394, "symmetry": "Bu (⊥ b)", "relative_intensity": 28, "raman_active": false, "kinetic_energy": "O 96%"}, {"frequency_cm-1": 398, "symmetry": "Bg", "relative_intensity": null, "raman_active": true, "kinetic_energy": "O 79%, Cr 20%", "motion": "bends CrO₄ groups"}, {"frequency_cm-1": 400, "symmetry": "Ag", "relative_intensity": null, "raman_active": true, "kinetic_energy": "O 82%, Cr 18%", "motion": "bends CrO₄ groups"}, {"frequency_cm-1": 402, "symmetry": "Bu (⊥ b)", "relative_intensity": 4, "raman_active": false, "kinetic_energy": "O 78%, Cr 22%", "motion": "bends CrO₄ groups"}, {"frequency_cm-1": 411, "symmetry": "Ag", "relative_intensity": null, "raman_active": true, "kinetic_energy": "O 80%, Cr 20%", "motion": "bends CrO₄ groups"}, {"frequency_cm-1": 416, "symmetry": "Bu (⊥ b)", "relative_intensity": 30, "raman_active": false, "kinetic_energy": "O 83%, Cr 15%", "motion": "bends CrO₄ groups"}, {"frequency_cm-1": 474, "symmetry": "Ag", "relative_intensity": null, "raman_active": true, "kinetic_energy": "O 97%"}, {"frequency_cm-1": 876, "symmetry": "Au (∥ b)", "relative_intensity": 100, "raman_active": false, "kinetic_energy": "O 64%, Cr 36%", "motion": "stretches Cr–O antisymmetrically"}, {"frequency_cm-1": 884, "symmetry": "Bu (⊥ b)", "relative_intensity": 40, "raman_active": false, "kinetic_energy": "O 88%", "motion": "stretches Cr–O"}, {"frequency_cm-1": 887, "symmetry": "Bg", "relative_intensity": null, "raman_active": true, "kinetic_energy": "O 65%, Cr 35%", "motion": "stretches Cr–O antisymmetrically"}, {"frequency_cm-1": 889, "symmetry": "Ag", "relative_intensity": null, "raman_active": true, "kinetic_energy": "O 93%", "motion": "stretches Cr–O"}, {"frequency_cm-1": 917, "symmetry": "Bu (⊥ b)", "relative_intensity": 77, "raman_active": false, "kinetic_energy": "O 77%, Cr 23%", "motion": "stretches Cr–O"}, {"frequency_cm-1": 923, "symmetry": "Ag", "relative_intensity": null, "raman_active": true, "kinetic_energy": "O 72%, Cr 28%", "motion": "stretches Cr–O antisymmetrically"}, {"frequency_cm-1": 935, "symmetry": "Ag", "relative_intensity": null, "raman_active": true, "kinetic_energy": "O 67%, Cr 33%", "motion": "stretches Cr–O antisymmetrically"}, {"frequency_cm-1": 942, "symmetry": "Bu (⊥ b)", "relative_intensity": 83, "raman_active": false, "kinetic_energy": "O 68%, Cr 32%", "motion": "stretches Cr–O antisymmetrically"}]}, "ground_state": {"method": "r²SCAN", "program": "dft", "energy_above_hull_meV_per_atom": 8, "magnetic_order": "none"}, "notes_on_the_results": {"notes": ["The second strongest line, at 942 cm⁻¹, is 83% as strong as the strongest, so a small error could make them change places.", "The Born charges, as means over directions and each element's atoms, are 2.79 for Ba, 2.95 for Cr and −1.71 for O. A line's dipole needn't follow from the mean Born charges, since their principal values run from −2.99 to −0.54 for O."]}, "run_times": {"this_property": ["r²SCAN DFPT Γ-point phonons, permittivity and Born charges with their ground state (16 atoms, 100 k-points, further k-points of its own for the field's response): 69 s on 16 vCPUs (AMD EPYC)."]}}